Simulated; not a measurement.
{"series": "a molecule that passivates one dangling bond and frees an H atom (at H155, a dangling bond on Ga, backed by three N) in a stack of SiO₂ on the polar faces of Al₀.₂₅Ga₀.₇₅N, by the molecule", "what_changes": "the molecule", "about": "These values are gathered from the members' own records, and the series may have further members that aren't given here. A pair of members is compared in the methods that have both. The methods disagree on it if two put it in opposite orders, each by more than any stated margin, and it's otherwise too close to tell if one is within that margin. Signs are counted likewise. A percentage is null where the mean size is within the margin. Agreement between methods doesn't show that they're right.", "quantities": [{"quantity": "the barrier from the start, in eV", "methods_and_checks": ["Plane-wave PAW DFT, with waves that fade out about a cutoff of 510 eV and end at 561, the one k-point (¼, ¼, ¼) and 0.01 eV of Gaussian smearing. A learned potential proposed each route, and r²SCAN and HSE06 each relaxed its ends and its elastic band, unless a member's note says otherwise. The other hybrids are single points on HSE06's path, and the other functionals on r²SCAN's. Each member has its own lowest route, so the partner atoms can differ, as well as what the series changes. A route has a start and an end. Each is this route's own local minimum, with the reactants or the products side by side, and their lowest form can lie well under it. A site alone was relaxed once from the clean stack's structure, with no search for lower forms. Against 10 measured activation energies of H₂'s reaction with dangling bonds and of the H's loss, with zero-point terms, HSE06 was 0.35 eV off on average (16% of their size). That missed our marks, but beat predicting no change between like cases. The others' mean misses were: HISS 0.36 eV (17%), r²SCAN 0.39 eV (18%). At the Si and Ge of a channel, its barriers counted from H₂ in the gas were on average 0.33 eV too low (21%), and its energies to free an H atom 0.48 eV too high (18%). Some of the measured barriers count from H₂ dissolved in the oxide, which could move that first error by 0.1 eV (6%) either way. Those are all in Si, SiGe, SiC or SiO₂, and no other material's, passivant's or step's energy was checked."], "members": [{"member": "H₂", "note": "In HSE06 and r²SCAN the start's H₂ is stretched, so it is bound to the site and not free. In HSE06 and r²SCAN the H that is given off ends bonded to O152, and not as a free atom.", "HSE06": 1.07, "HISS": 1.11, "LC-ωPBE": 1.02, "r²SCAN": 1.0, "r²SCAN+rVV10": 0.99, "RPBE": 1.03}, {"member": "H₂O", "note": "In HSE06 and r²SCAN the H that is given off ends bonded to Ga149, and not as a free atom. In HSE06 the end lies under 0.03 eV below the top, and so is hardly a minimum. In r²SCAN the path passes a well of at least 0.23 eV, so it is more than one step, and only one of its tops was climbed. In r²SCAN another route's end, with the products placed otherwise, lies 0.52 eV under this one's, so the barrier from there is that much higher.", "HSE06": 1.85, "HISS": 2.0, "LC-ωPBE": 1.91, "r²SCAN": 1.62, "r²SCAN+rVV10": 1.6, "RPBE": 1.45}], "agreement": {"margin": 0.05, "all methods": {"on_each_member's_sign": {"agree": 2, "disagree": 0}, "on_each_pair's_order": {"agree": 1, "disagree": 0}}, "HISS against HSE06": {"on_each_member's_sign": {"agree": 2, "disagree": 0}, "on_each_pair's_order": {"agree": 1, "disagree": 0}, "mean_difference": 0.095, "mean_absolute_difference_as_percent_of_the_mean_size": 6.5, "mean_absolute_difference_in_changes_between_members_as_percent_of_their_mean_size": 14.1}, "LC-ωPBE against HSE06": {"on_each_member's_sign": {"agree": 2, "disagree": 0}, "on_each_pair's_order": {"agree": 1, "disagree": 0}, "mean_difference": 0.005, "mean_absolute_difference_as_percent_of_the_mean_size": 3.8, "mean_absolute_difference_in_changes_between_members_as_percent_of_their_mean_size": 14.1}, "r²SCAN against HSE06": {"on_each_member's_sign": {"agree": 2, "disagree": 0}, "on_each_pair's_order": {"agree": 1, "disagree": 0}, "mean_difference": -0.15, "mean_absolute_difference_as_percent_of_the_mean_size": 10.3, "mean_absolute_difference_in_changes_between_members_as_percent_of_their_mean_size": 20.5}, "r²SCAN+rVV10 against HSE06": {"on_each_member's_sign": {"agree": 2, "disagree": 0}, "on_each_pair's_order": {"agree": 1, "disagree": 0}, "mean_difference": -0.165, "mean_absolute_difference_as_percent_of_the_mean_size": 11.3, "mean_absolute_difference_in_changes_between_members_as_percent_of_their_mean_size": 21.8}, "RPBE against HSE06": {"on_each_member's_sign": {"agree": 2, "disagree": 0}, "on_each_pair's_order": {"agree": 1, "disagree": 0}, "mean_difference": -0.22, "mean_absolute_difference_as_percent_of_the_mean_size": 15.1, "mean_absolute_difference_in_changes_between_members_as_percent_of_their_mean_size": 46.2}}}, {"quantity": "the reverse barrier, in eV", "methods_and_checks": ["Plane-wave PAW DFT, with waves that fade out about a cutoff of 510 eV and end at 561, the one k-point (¼, ¼, ¼) and 0.01 eV of Gaussian smearing. A learned potential proposed each route, and r²SCAN and HSE06 each relaxed its ends and its elastic band, unless a member's note says otherwise. The other hybrids are single points on HSE06's path, and the other functionals on r²SCAN's. Each member has its own lowest route, so the partner atoms can differ, as well as what the series changes. A route has a start and an end. Each is this route's own local minimum, with the reactants or the products side by side, and their lowest form can lie well under it. A site alone was relaxed once from the clean stack's structure, with no search for lower forms. Against 10 measured activation energies of H₂'s reaction with dangling bonds and of the H's loss, with zero-point terms, HSE06 was 0.35 eV off on average (16% of their size). That missed our marks, but beat predicting no change between like cases. The others' mean misses were: HISS 0.36 eV (17%), r²SCAN 0.39 eV (18%). At the Si and Ge of a channel, its barriers counted from H₂ in the gas were on average 0.33 eV too low (21%), and its energies to free an H atom 0.48 eV too high (18%). Some of the measured barriers count from H₂ dissolved in the oxide, which could move that first error by 0.1 eV (6%) either way. Those are all in Si, SiGe, SiC or SiO₂, and no other material's, passivant's or step's energy was checked."], "members": [{"member": "H₂", "note": "In HSE06 and r²SCAN the start's H₂ is stretched, so it is bound to the site and not free. In HSE06 and r²SCAN the H that is given off ends bonded to O152, and not as a free atom.", "HSE06": 0.97, "HISS": 1.05, "LC-ωPBE": 1.01, "r²SCAN": 0.81, "r²SCAN+rVV10": 0.81, "RPBE": 0.8}, {"member": "H₂O", "note": "In HSE06 and r²SCAN the H that is given off ends bonded to Ga149, and not as a free atom. In HSE06 the end lies under 0.03 eV below the top, and so is hardly a minimum. In r²SCAN the path passes a well of at least 0.23 eV, so it is more than one step, and only one of its tops was climbed. In r²SCAN another route's end, with the products placed otherwise, lies 0.52 eV under this one's, so the barrier from there is that much higher.", "HSE06": 0.03, "HISS": 0.01, "LC-ωPBE": 0.0, "r²SCAN": 0.03, "r²SCAN+rVV10": 0.04, "RPBE": 0.04}], "agreement": {"margin": 0.05, "all methods": {"on_each_member's_sign": {"agree": 1, "disagree": 0, "too_close_to_tell": 1}, "on_each_pair's_order": {"agree": 1, "disagree": 0}}, "HISS against HSE06": {"on_each_member's_sign": {"agree": 1, "disagree": 0, "too_close_to_tell": 1}, "on_each_pair's_order": {"agree": 1, "disagree": 0}, "mean_difference": 0.03, "mean_absolute_difference_as_percent_of_the_mean_size": 10.0, "mean_absolute_difference_in_changes_between_members_as_percent_of_their_mean_size": 10.6}, "LC-ωPBE against HSE06": {"on_each_member's_sign": {"agree": 1, "disagree": 0, "too_close_to_tell": 1}, "on_each_pair's_order": {"agree": 1, "disagree": 0}, "mean_difference": 0.005, "mean_absolute_difference_as_percent_of_the_mean_size": 7.0, "mean_absolute_difference_in_changes_between_members_as_percent_of_their_mean_size": 7.4}, "r²SCAN against HSE06": {"on_each_member's_sign": {"agree": 1, "disagree": 0, "too_close_to_tell": 1}, "on_each_pair's_order": {"agree": 1, "disagree": 0}, "mean_difference": -0.08, "mean_absolute_difference_as_percent_of_the_mean_size": 16.0, "mean_absolute_difference_in_changes_between_members_as_percent_of_their_mean_size": 17.0}, "r²SCAN+rVV10 against HSE06": {"on_each_member's_sign": {"agree": 1, "disagree": 0, "too_close_to_tell": 1}, "on_each_pair's_order": {"agree": 1, "disagree": 0}, "mean_difference": -0.075, "mean_absolute_difference_as_percent_of_the_mean_size": 17.0, "mean_absolute_difference_in_changes_between_members_as_percent_of_their_mean_size": 18.1}, "RPBE against HSE06": {"on_each_member's_sign": {"agree": 1, "disagree": 0, "too_close_to_tell": 1}, "on_each_pair's_order": {"agree": 1, "disagree": 0}, "mean_difference": -0.08, "mean_absolute_difference_as_percent_of_the_mean_size": 18.0, "mean_absolute_difference_in_changes_between_members_as_percent_of_their_mean_size": 19.1}}}, {"quantity": "the reaction energy, in eV", "methods_and_checks": ["Plane-wave PAW DFT, with waves that fade out about a cutoff of 510 eV and end at 561, the one k-point (¼, ¼, ¼) and 0.01 eV of Gaussian smearing. A learned potential proposed each route, and r²SCAN and HSE06 each relaxed its ends and its elastic band, unless a member's note says otherwise. The other hybrids are single points on HSE06's path, and the other functionals on r²SCAN's. Each member has its own lowest route, so the partner atoms can differ, as well as what the series changes. A route has a start and an end. Each is this route's own local minimum, with the reactants or the products side by side, and their lowest form can lie well under it. A site alone was relaxed once from the clean stack's structure, with no search for lower forms. Against 10 measured activation energies of H₂'s reaction with dangling bonds and of the H's loss, with zero-point terms, HSE06 was 0.35 eV off on average (16% of their size). That missed our marks, but beat predicting no change between like cases. The others' mean misses were: HISS 0.36 eV (17%), r²SCAN 0.39 eV (18%). At the Si and Ge of a channel, its barriers counted from H₂ in the gas were on average 0.33 eV too low (21%), and its energies to free an H atom 0.48 eV too high (18%). Some of the measured barriers count from H₂ dissolved in the oxide, which could move that first error by 0.1 eV (6%) either way. Those are all in Si, SiGe, SiC or SiO₂, and no other material's, passivant's or step's energy was checked."], "members": [{"member": "H₂", "note": "In HSE06 and r²SCAN the start's H₂ is stretched, so it is bound to the site and not free. In HSE06 and r²SCAN the H that is given off ends bonded to O152, and not as a free atom.", "HSE06": 0.09, "HISS": 0.06, "LC-ωPBE": 0.01, "r²SCAN": 0.19, "r²SCAN+rVV10": 0.18, "RPBE": 0.22}, {"member": "H₂O", "note": "In HSE06 and r²SCAN the H that is given off ends bonded to Ga149, and not as a free atom. In HSE06 the end lies under 0.03 eV below the top, and so is hardly a minimum. In r²SCAN the path passes a well of at least 0.23 eV, so it is more than one step, and only one of its tops was climbed. In r²SCAN another route's end, with the products placed otherwise, lies 0.52 eV under this one's, so the barrier from there is that much higher.", "HSE06": 1.82, "HISS": 1.99, "LC-ωPBE": 1.91, "r²SCAN": 1.58, "r²SCAN+rVV10": 1.56, "RPBE": 1.41}], "agreement": {"margin": 0.05, "all methods": {"on_each_member's_sign": {"agree": 1, "disagree": 0, "too_close_to_tell": 1}, "on_each_pair's_order": {"agree": 1, "disagree": 0}}, "HISS against HSE06": {"on_each_member's_sign": {"agree": 2, "disagree": 0}, "on_each_pair's_order": {"agree": 1, "disagree": 0}, "mean_difference": 0.07, "mean_absolute_difference_as_percent_of_the_mean_size": 10.5, "mean_absolute_difference_in_changes_between_members_as_percent_of_their_mean_size": 11.6}, "LC-ωPBE against HSE06": {"on_each_member's_sign": {"agree": 1, "disagree": 0, "too_close_to_tell": 1}, "on_each_pair's_order": {"agree": 1, "disagree": 0}, "mean_difference": 0.005, "mean_absolute_difference_as_percent_of_the_mean_size": 8.9, "mean_absolute_difference_in_changes_between_members_as_percent_of_their_mean_size": 9.8}, "r²SCAN against HSE06": {"on_each_member's_sign": {"agree": 2, "disagree": 0}, "on_each_pair's_order": {"agree": 1, "disagree": 0}, "mean_difference": -0.07, "mean_absolute_difference_as_percent_of_the_mean_size": 17.8, "mean_absolute_difference_in_changes_between_members_as_percent_of_their_mean_size": 19.7}, "r²SCAN+rVV10 against HSE06": {"on_each_member's_sign": {"agree": 2, "disagree": 0}, "on_each_pair's_order": {"agree": 1, "disagree": 0}, "mean_difference": -0.085, "mean_absolute_difference_as_percent_of_the_mean_size": 18.3, "mean_absolute_difference_in_changes_between_members_as_percent_of_their_mean_size": 20.2}, "RPBE against HSE06": {"on_each_member's_sign": {"agree": 2, "disagree": 0}, "on_each_pair's_order": {"agree": 1, "disagree": 0}, "mean_difference": -0.14, "mean_absolute_difference_as_percent_of_the_mean_size": 28.3, "mean_absolute_difference_in_changes_between_members_as_percent_of_their_mean_size": 31.2}}}, {"quantity": "the top's height over the separated reactants, with the site neutral, any molecule in the gas and any carrier at the band edge of Al₀.₂₅Ga₀.₇₅N, in eV", "methods_and_checks": ["Plane-wave PAW DFT, with waves that fade out about a cutoff of 510 eV and end at 561, the one k-point (¼, ¼, ¼) and 0.01 eV of Gaussian smearing. A learned potential proposed each route, and r²SCAN and HSE06 each relaxed its ends and its elastic band, unless a member's note says otherwise. The other hybrids are single points on HSE06's path, and the other functionals on r²SCAN's. Each member has its own lowest route, so the partner atoms can differ, as well as what the series changes. A route has a start and an end. Each is this route's own local minimum, with the reactants or the products side by side, and their lowest form can lie well under it. A site alone was relaxed once from the clean stack's structure, with no search for lower forms. Against 10 measured activation energies of H₂'s reaction with dangling bonds and of the H's loss, with zero-point terms, HSE06 was 0.35 eV off on average (16% of their size). That missed our marks, but beat predicting no change between like cases. The others' mean misses were: HISS 0.36 eV (17%), r²SCAN 0.39 eV (18%). At the Si and Ge of a channel, its barriers counted from H₂ in the gas were on average 0.33 eV too low (21%), and its energies to free an H atom 0.48 eV too high (18%). Some of the measured barriers count from H₂ dissolved in the oxide, which could move that first error by 0.1 eV (6%) either way. Those are all in Si, SiGe, SiC or SiO₂, and no other material's, passivant's or step's energy was checked."], "members": [{"member": "H₂", "note": "In HSE06 and r²SCAN the start's H₂ is stretched, so it is bound to the site and not free. In HSE06 and r²SCAN the H that is given off ends bonded to O152, and not as a free atom.", "HSE06": 0.85, "HISS": 0.8, "LC-ωPBE": 0.76, "r²SCAN": 0.74, "r²SCAN+rVV10": 0.63, "RPBE": 1.14}, {"member": "H₂O", "note": "In HSE06 and r²SCAN the H that is given off ends bonded to Ga149, and not as a free atom. In HSE06 the end lies under 0.03 eV below the top, and so is hardly a minimum. In r²SCAN the path passes a well of at least 0.23 eV, so it is more than one step, and only one of its tops was climbed. In r²SCAN another route's end, with the products placed otherwise, lies 0.52 eV under this one's, so the barrier from there is that much higher.", "HSE06": -0.21, "HISS": -0.3, "LC-ωPBE": -0.3, "r²SCAN": -0.63, "r²SCAN+rVV10": -0.85, "RPBE": 0.18}], "agreement": {"margin": 0.05, "all methods": {"on_each_member's_sign": {"agree": 1, "disagree": 1}, "on_each_pair's_order": {"agree": 1, "disagree": 0}}, "HISS against HSE06": {"on_each_member's_sign": {"agree": 2, "disagree": 0}, "on_each_pair's_order": {"agree": 1, "disagree": 0}, "mean_difference": -0.07, "mean_absolute_difference_as_percent_of_the_mean_size": 13.2, "mean_absolute_difference_in_changes_between_members_as_percent_of_their_mean_size": 3.8}, "LC-ωPBE against HSE06": {"on_each_member's_sign": {"agree": 2, "disagree": 0}, "on_each_pair's_order": {"agree": 1, "disagree": 0}, "mean_difference": -0.09, "mean_absolute_difference_as_percent_of_the_mean_size": 17.0, "mean_absolute_difference_in_changes_between_members_as_percent_of_their_mean_size": 0.0}, "r²SCAN against HSE06": {"on_each_member's_sign": {"agree": 2, "disagree": 0}, "on_each_pair's_order": {"agree": 1, "disagree": 0}, "mean_difference": -0.265, "mean_absolute_difference_as_percent_of_the_mean_size": 50.0, "mean_absolute_difference_in_changes_between_members_as_percent_of_their_mean_size": 29.2}, "r²SCAN+rVV10 against HSE06": {"on_each_member's_sign": {"agree": 2, "disagree": 0}, "on_each_pair's_order": {"agree": 1, "disagree": 0}, "mean_difference": -0.43, "mean_absolute_difference_as_percent_of_the_mean_size": 81.1, "mean_absolute_difference_in_changes_between_members_as_percent_of_their_mean_size": 39.6}, "RPBE against HSE06": {"on_each_member's_sign": {"agree": 1, "disagree": 1}, "on_each_pair's_order": {"agree": 1, "disagree": 0}, "mean_difference": 0.34, "mean_absolute_difference_as_percent_of_the_mean_size": 64.2, "mean_absolute_difference_in_changes_between_members_as_percent_of_their_mean_size": 9.4}}}]}